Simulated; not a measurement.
{"reaction": "[Cu(C₂H₃N₃)(H₂O)₅]²⁺ + e⁻ ⇌ [Cu(C₂H₃N₃)(H₂O)₂]⁺ + 3 H₂O", "what": "Reduction of Cu(II) with 1 × 1,2,4-triazole, at a net charge of +2, to Cu(I), with no proton", "ligand": {"name": "1,2,4-triazole", "as_a_neutral_molecule": "C₂H₃N₃", "SMILES_without_its_movable_protons,_and_with_its_donors_numbered": "c1[n:3]c[n-:1][n:2]1"}, "about": "An equilibrium in water at 25 °C and infinite dilution, of the sort that decides what wet etches, cleans and polishes dissolve and keep in solution. A complex here has one central atom, and is given in its lowest form found, with whatever number of bound waters that has. Ions and ligands are crossed to fill series, so many of these species would really precipitate, polymerise or react further, or form too slowly to be seen, and none of that is considered.", "series": ["Reduction of M(II) with 1 × 1,2,4-triazole, at a net charge of +2, to M(I), with no proton", "Reduction of Cu(II) with 1 × L, at a net charge of +2, to Cu(I), with no proton", "Reduction of Cu(II) with n × 1,2,4-triazole, at a net charge of +2, to Cu(I), with no proton", "Reduction of Cu(II) with 1 × 1,2,4-triazole, at a net charge of q, to Cu(I), with no proton"], "method": {"solvent": "There are two models of the water, both inside a continuum. The fuller one gives each solute 12 explicit outer waters, beyond any that are bound to its centre. The other has no outer waters. The continuum has no hydrogen bonds, and hydrates small or highly charged ions too weakly, so without outer waters a reaction that neutralises charge is often too favourable by many powers of ten.", "structures": "The learned potential OrbMol-v2, with a cheap continuum and corrections from DFT, searched the number of bound waters, the donors, the protons' places, the shape and the conformation. The lowest forms were then relaxed in B3LYP-D4 by PySCF, in C-PCM water with SMD's radii, with def2-SVP on H to F, def2-TZVP on heavier atoms (less the main groups' f functions), and diffuse functions on N, chalcogens and halogens. They were ranked by their free energy in ωB97M-V, the main method, less 8 kJ/mol for each bound water, which is our estimate of its gain from outer waters. The lowest was given outer waters, as were any close second and any likely form with one or two more bound waters, which may last only among outer ones. The lowest of those was then taken, by that method and the potential's vibrations, or by DFT's own where those were in doubt. It's used in every method. The model with no outer waters uses the form from which that cluster was begun, which needn't be its own lowest. Except under its clusters, a species is described below as it is with no outer waters.", "outer_waters": "The learned potential searched about 250 arrangements of the outer waters on that form, and B3LYP-D4 relaxed the whole of the likeliest cluster in which the solute keeps its protons and ligands. Its vibrations are from one-sided differences of DFT's forces, less the potential's estimate of their anharmonic error. A solute X has the chemical potential of X(H₂O)₁₂, less that of (H₂O)₁₂ at a twelfth of the liquid's concentration. One minimum so stands for the liquid's many arrangements. Bound waters may come off as it relaxes, which leaves more than 12 outer ones, and those further ones are subtracted at water's own chemical potential. The solute's conformation isn't searched again among the waters, so it may keep an inner hydrogen bond that they would really open. A free ligand, or an ion with only water's ligands, usually has the mean of two or three independent searches. Any CCSD(T) value with outer waters is ωB97M-V's, plus what CCSD(T) changes in the reaction without them, in which each proton is for this counted as H₃O⁺ less H₂O. There is none if a species has another form among the waters.", "free_energies": "All methods share the terms for nuclear motion: a rigid rotor with B3LYP-D4's unscaled harmonic vibrations, from differences of its forces, with Grimme's free-rotor entropy for modes under about 100 cm⁻¹. Small imaginary wavenumbers, which waters' nearly free turns often give, count as real. The terms include the spin's multiplicity and the symmetry number, which for a complex and its clusters is that of its donors on the nearest ideal polyhedron, halved if it's chiral and its ligand isn't. A linear complex has the whole molecule's, if that is larger. Other forms, conformers and orbital degeneracy aren't counted. Solutes are at 1 mol/L, and water is the pure liquid.", "energies": "Final energies are single points by PySCF, in the def2-TZVPD basis with density fitting, in SMD's continuum of water at 25 °C, with SMD18's radii for Br and I and at least 2 Å for each metal. Elements past Kr have def2's scalar-relativistic core potentials, and there is no other relativity, no spin–orbit coupling and no counterpoise correction. The second continuum is C-PCM, with 1.2 times the van der Waals radii (1.32 Å for H, and at least 2.4 Å for metals) and no surface tensions. The values in a vacuum are on the same structures. There most ions with two or more negative charges don't bind their last electrons, which only the basis holds in. Open shells are unrestricted. Several fillings of the centre's open shell were tried where its levels lie close.", "water": "With outer waters, a water molecule's chemical potential is the step from (H₂O)₁₂ to (H₂O)₁₃, by the means of about 16 searches of each. Without them, it's that of one molecule in the continuum, at 55.34 mol/L.", "protons": "With outer waters, the proton's chemical potential is calculated, as the step from (H₂O)₁₂ to H⁺(H₂O)₁₂. Without them it isn't calculated: its hydration free energy is −1112.5 kJ/mol, which Tissandier and colleagues derived from measurements (as given by Kelly, Cramer and Truhlar, J. Phys. Chem. B 111, 408).", "electrons": "The electron is at the standard hydrogen electrode, with H₂ gas at 1 bar calculated in the same method.", "properties": "Charges, spins and Wiberg's bond orders are of ωB97M-V's orbitals in SMD, in intrinsic atomic orbitals that are built on the free atoms' Hartree–Fock orbitals. The frontier levels are that calculation's too, where the lowest empty one is often a diffuse state, and the dipole is about the centre of mass.", "tests": "Of 464 species that were searched again with twice the starts, 13 came out over 14 kJ/mol lower with outer waters, which is 2.5 powers of ten in a constant, and 13 as much higher. The largest fall was 25 kJ/mol. Of 925 searches of outer waters on ions that had several, 1 ended over 25 kJ/mol above their middle one, or the lower of two. Such a stray is left out, but wouldn't be noticed in a complex with a ligand, which nearly always has only one. In 189 reactions with no outer waters, ωB97M-V/def2-QZVPPD was 2.9 kJ/mol from the main method on average (4.2% of their free energies' mean size). In 189 reactions with no outer waters, ωB97M-V by Psi4 was 0.9 kJ/mol from the main method on average (1.3% of their free energies' mean size).", "runs": "The runs below include those on rival forms, whose warnings needn't apply to the forms that are used."}, "doubts": ["Some of these results are doubtful; see the notes after them."], "results": [{"model": "with 12 outer waters", "equation": "[Cu(C₂H₃N₃)(H₂O)₅]²⁺ + e⁻ ⇌ [Cu(C₂H₃N₃)(H₂O)₂]⁺ + 3 H₂O", "known_error": "Against 76 potentials that were measured, or follow from measured constants, ωB97M-V's values with 12 outer waters were 0.20 V off on average (34% of their mean size), with a mean error of +0.12. The other methods' average misses were: PBE0-D3(BJ) 0.19, r²SCAN-D4 0.31, CCSD(T) 0.08 (on 12). Between like-charged cases that differ only in the ion or the ligand, the 104 changes were off by 35% of their measured mean size, and 96% of the 83 of 0.2 V or more had the right sign. Within one oxidation state, the 46 changes were off by 14% of their measured mean size, and 100% of the 35 of 0.2 V or more had the right sign. The check of ωB97M-V, whose marks were 0.3 V, 50% and 85%, was passed. For the 13 with this case's charges, the mean error was +0.08, with a standard deviation of 0.17. For the 12 with this ion, the mean error was −0.09, with a standard deviation of 0.09. Too few have this ligand to give an error for those.", "scatter": "Independent searches of one solute's outer waters scatter by about 6 kJ/mol, which here is a standard deviation of about 0.08 in the value.", "standard potential against the hydrogen electrode, in V": {"ωB97M-V": 0.26, "PBE0-D3(BJ)": 0.43, "r²SCAN-D4": 0.19}, "agreement": "The 3 methods agree in sign, and span 0.24, or 92% of ωB97M-V's value. They share the structures and the model of the water, whose errors aren't in that spread."}, {"model": "with no outer waters", "equation": "[Cu(C₂H₃N₃)(H₂O)₅]²⁺ + e⁻ ⇌ [Cu(C₂H₃N₃)(H₂O)₂]⁺ + 3 H₂O", "known_error": "Against 76 potentials that were measured, or follow from measured constants, ωB97M-V's values with no outer waters were 0.47 V off on average (83% of their mean size), with a mean error of +0.43. The other methods' average misses were: PBE0-D3(BJ) 0.36, r²SCAN-D4 0.27, LC-ωPBE-D3(BJ) 0.44, CCSD(T) 0.29 (on 12). Between like-charged cases that differ only in the ion or the ligand, the 104 changes were off by 29% of their measured mean size, and 99% of the 83 of 0.2 V or more had the right sign. Within one oxidation state, the 46 changes were off by 18% of their measured mean size, and 100% of the 35 of 0.2 V or more had the right sign. The check of ωB97M-V, whose marks were 0.3 V, 50% and 85%, was missed. For the 13 with this case's charges, the mean error was +0.54, with a standard deviation of 0.17. For the 12 with this ion, the mean error was +0.38, with a standard deviation of 0.18. Too few have this ligand to give an error for those.", "standard potential against the hydrogen electrode, in V": {"ωB97M-V": 0.84, "PBE0-D3(BJ)": 0.67, "r²SCAN-D4": 0.46, "LC-ωPBE-D3(BJ)": 0.93}, "agreement": "The 4 methods agree in sign, and span 0.47, or 56% of ωB97M-V's value. They share the structures and the model of the water, whose errors aren't in that spread.", "in_another_continuum": {"ωB97M-V in C-PCM": 0.88}}], "free_energy's_parts_kJ_per_mol, with H₂ as the reductant": {"ωB97M-V energy in a vacuum": 706.4, "ωB97M-V SMD solvation": 435.5, "the protons' cited hydration": -1112.5, "B3LYP-D4 nuclear motion, with spin and symmetry": -110.0, "total with no outer waters": -80.6, "ωB97M-V change to the model with outer waters": 55.1, "total with 12 outer waters": -25.5}, "species": [{"species": "[Cu(C₂H₃N₃)(H₂O)₅]²⁺", "spin": "doublet", "spins_tried": ["doublet"], "ωB97M-V_⟨S²⟩": 0.752, "coordination_number": 6, "shape": "octahedral", "opposite_each_other": ["H₂O and H₂O", "H₂O and H₂O", "H₂O and ring N (like atom 1) of C₂H₃N₃"], "bonds_to_the_centre": [{"donor": "ring N (like atom 1) of C₂H₃N₃", "B3LYP-D4_lengths_Å": [1.977], "ωB97M-V_bond_orders": [0.27]}, {"donor": "H₂O", "B3LYP-D4_lengths_Å": [2.018, 2.073, 2.074, 2.325, 2.331], "ωB97M-V_bond_orders": [0.17, 0.16, 0.15, 0.07, 0.07]}], "ωB97M-V_charges_e": {"Cu": 1.44, "C₂H₃N₃": 0.22, "H₂O, on average": 0.07}, "ωB97M-V_spin_on_the_centre": 0.78, "the_ligands'_movable_protons_are_on": {"ring N (like atom 3)": 1}, "most_positive_proton": {"on": "O", "ωB97M-V_charge_e": 0.441, "B3LYP-D4_bond_length_Å": 0.973}, "ωB97M-V_levels_eV": {"highest filled": -10.757, "lowest empty": -0.925}, "ωB97M-V_dipole_D": 4.52, "ωB97M-V_SMD_solvation_energy_kJ_per_mol": -812.5, "B3LYP-D4_zero_point_energy_kJ_per_mol": 482.5, "symmetry_number": 4, "searched": {"relaxations by the learned potential": 528, "constitutions ranked by DFT": 56, "forms that DFT began to relax": 9}, "other_forms": [{"form": "[Cu(C₂H₃N₃)(H₂O)₄]²⁺", "spin": "doublet", "shape": "square pyramidal", "donors": {"ring N (like atom 1) of C₂H₃N₃": 1, "H₂O": 4}, "the_ligands'_movable_protons_are_on": {"ring N (like atom 3)": 1}, "free_energy_above_it_with_no_outer_waters_kJ_per_mol": {"ωB97M-V": 5.6, "PBE0-D3(BJ)": 2.8, "r²SCAN-D4": 5.9, "LC-ωPBE-D3(BJ)": -0.1}}, {"form": "[Cu(C₂H₃N₃)(H₂O)₃]²⁺", "spin": "doublet", "shape": "square planar", "donors": {"ring N (like atom 1) of C₂H₃N₃": 1, "H₂O": 3}, "the_ligands'_movable_protons_are_on": {"ring N (like atom 3)": 1}, "free_energy_above_it_with_no_outer_waters_kJ_per_mol": {"ωB97M-V": 23.6, "PBE0-D3(BJ)": 18.6, "r²SCAN-D4": 25.5, "LC-ωPBE-D3(BJ)": 13.7}}], "B3LYP-D4_harmonic_wavenumbers_cm⁻¹": "19 35 50 55 58 62 72 94 96 104 116 132 145 167 186 188 210 217 246 299 311 323 332 356 382 400 403 483 537 579 607 632 676 699 704 801 884 909 982 994 1082 1124 1163 1232 1352 1446 1548 1570 1575 1576 1577 1578 1590 3288 3303 3482 3571 3729 3739 3760 3762 3786 3801 3812 3837 3839", "B3LYP-D4_atoms_Å": "Cu 0.000 0.000 0.000; C -1.538 -2.158 -3.030; N -2.661 -2.174 -2.260; C -2.369 -1.479 -1.140; N -1.123 -1.062 -1.232; N -0.594 -1.485 -2.419; H -1.458 -2.638 -4.003; H -3.051 -1.301 -0.313; O 1.225 1.121 1.146; O 0.789 -1.851 1.177; O 1.556 -0.229 -1.350; O -0.742 2.017 -0.887; O -1.539 0.110 1.386; H -1.081 1.922 -1.792; H 1.446 -2.343 0.659; H -1.228 0.002 2.301; H 1.711 0.574 1.788; H 1.130 -0.685 -2.113; H -3.551 -2.622 -2.481; H -0.044 2.687 -0.955; H 1.894 0.616 -1.692; H -1.981 0.975 1.366; H 0.757 1.788 1.677; H 0.085 -2.495 1.352", "its_clusters_with_outer_waters": [{"hydrogen_bonds_given_to_the_outer_waters": 10, "hydrogen_bonds_taken_from_them": 4, "ωB97M-V_charge_on_them_e": 0.47, "B3LYP-D4_bonds_to_the_centre_Å": {"ring N (like atom 1) of C₂H₃N₃": [1.987], "H₂O": [1.98, 2.053, 2.091, 2.411, 2.448]}, "ωB97M-V_chemical_potential_less_that_with_no_outer_waters_kJ_per_mol": -13.7}], "the_first_cluster's_B3LYP-D4_atoms_Å": "Cu 0.000 0.000 0.000; C -1.976 -1.938 -2.986; N -2.299 -2.774 -1.966; C -1.753 -2.236 -0.857; N -1.127 -1.123 -1.191; N -1.262 -0.933 -2.536; H -2.278 -2.089 -4.021; H -1.808 -2.662 0.142; O 1.254 0.991 1.169; O 1.058 -2.040 0.842; O 1.431 0.106 -1.520; O -0.812 2.122 -0.806; O -1.437 -0.077 1.464; H -1.036 2.047 -1.764; H 1.427 -2.448 0.027; H -1.094 -0.407 2.334; H 1.613 0.456 1.917; H 1.018 0.365 -2.360; H -2.859 -3.657 -2.026; H -0.079 2.780 -0.770; H 2.127 0.799 -1.332; H -1.766 0.841 1.626; H 0.938 1.851 1.547; H 0.378 -2.655 1.201; O 4.438 1.688 1.415; H 3.898 2.132 2.116; H 4.403 0.745 1.638; O 1.291 3.893 -0.561; H 1.382 4.683 -1.115; H 2.068 3.315 -0.764; O 2.114 -0.839 2.963; H 1.955 -1.456 2.203; H 3.008 -1.010 3.294; O -1.280 1.677 -3.480; H -1.196 0.710 -3.278; H -0.494 1.899 -4.001; O -2.081 2.574 1.505; H -1.821 2.536 0.549; H -2.968 2.962 1.538; O 3.235 2.015 -0.982; H 3.931 2.158 -1.641; H 3.702 1.884 -0.110; O 2.012 -2.629 -1.672; H 2.951 -2.845 -1.781; H 1.958 -1.653 -1.761; O 0.517 3.450 2.043; H -0.455 3.311 2.020; H 0.753 3.809 1.157; O -0.478 -1.163 3.757; H -0.768 -0.880 4.637; H 0.498 -1.027 3.721; O 2.961 3.000 3.339; H 2.050 3.155 3.008; H 2.850 2.463 4.138; O -0.931 -3.405 2.189; H -0.692 -4.240 2.618; H -0.857 -2.722 2.893; O -3.784 -5.094 -2.208; H -3.327 -5.890 -1.891; H -4.623 -5.083 -1.721"}, {"species": "[Cu(C₂H₃N₃)(H₂O)₂]⁺", "spin": "singlet", "coordination_number": 3, "shape": "distorted T-shaped", "opposite_each_other": ["H₂O and ring N (like atom 3) of C₂H₃N₃"], "bonds_to_the_centre": [{"donor": "ring N (like atom 3) of C₂H₃N₃", "B3LYP-D4_lengths_Å": [1.914], "ωB97M-V_bond_orders": [0.26]}, {"donor": "H₂O", "B3LYP-D4_lengths_Å": [1.984, 2.273], "ωB97M-V_bond_orders": [0.16, 0.06]}], "ωB97M-V_charges_e": {"Cu": 0.73, "C₂H₃N₃": 0.14, "H₂O, on average": 0.07}, "the_ligands'_movable_protons_are_on": {"ring N (like atom 1)": 1}, "most_positive_proton": {"on": "O", "ωB97M-V_charge_e": 0.441, "B3LYP-D4_bond_length_Å": 0.971}, "ωB97M-V_levels_eV": {"highest filled": -8.934, "lowest empty": 0.54}, "ωB97M-V_dipole_D": 7.06, "ωB97M-V_SMD_solvation_energy_kJ_per_mol": -284.6, "B3LYP-D4_zero_point_energy_kJ_per_mol": 288.2, "symmetry_number": 1, "searched": {"relaxations by the learned potential": 528, "constitutions ranked by DFT": 44, "forms that DFT began to relax": 13}, "other_forms": [{"form": "[Cu(C₂H₃N₃)(H₂O)₂]⁺", "spin": "singlet", "shape": "T-shaped", "donors": {"ring N (like atom 1) of C₂H₃N₃": 1, "H₂O": 2}, "the_ligands'_movable_protons_are_on": {"ring N (like atom 3)": 1}, "free_energy_above_it_with_no_outer_waters_kJ_per_mol": {"ωB97M-V": 5.3, "PBE0-D3(BJ)": 4.5, "r²SCAN-D4": 3.4, "LC-ωPBE-D3(BJ)": 6.1}}, {"form": "[Cu(C₂H₃N₃)(H₂O)]⁺", "spin": "singlet", "shape": "linear", "donors": {"ring N (like atom 3) of C₂H₃N₃": 1, "H₂O": 1}, "the_ligands'_movable_protons_are_on": {"ring N (like atom 1)": 1}, "free_energy_above_it_with_no_outer_waters_kJ_per_mol": {"ωB97M-V": -1.8, "PBE0-D3(BJ)": -2.9, "r²SCAN-D4": 2.4, "LC-ωPBE-D3(BJ)": -3.9}}], "B3LYP-D4_harmonic_wavenumbers_cm⁻¹": "32i 24 38 69 93 166 172 177 200 249 288 385 390 417 615 643 669 696 895 906 985 1023 1084 1166 1196 1288 1326 1423 1516 1571 1576 1584 3279 3287 3582 3751 3758 3821 3837", "B3LYP-D4_atoms_Å": "Cu 0.000 0.000 0.000; C -1.337 0.150 2.587; N -1.441 0.043 1.259; C -2.790 -0.018 1.030; N -3.502 0.045 2.136; N -2.567 0.151 3.104; H -0.422 0.225 3.171; H -3.230 -0.109 0.038; O 1.950 -0.087 1.163; O 0.986 -0.095 -1.719; H 2.693 0.360 0.727; H 1.853 0.346 -1.716; H -2.830 0.220 4.088; H 0.529 0.234 -2.511; H 1.891 0.328 2.038", "forms_compared_with_outer_waters": {"about": "Each is from its own search, and as DFT left it. Their free energies are by ωB97M-V and the learned potential's vibrations, and are unsure by about 10 kJ/mol. ", "forms": [{"form": "[Cu(C₂H₃N₃)(H₂O)₂]⁺", "spin": "singlet", "shape": "T-shaped", "donors": {"ring N (like atom 3) of C₂H₃N₃": 1, "H₂O": 2}, "the_ligands'_movable_protons_are_on": {"ring N (like atom 1)": 1}, "free_energy_kJ_per_mol": 0}, {"form": "[Cu(C₂H₃N₃)(H₂O)₂]⁺", "spin": "singlet", "shape": "T-shaped", "donors": {"ring N (like atom 1) of C₂H₃N₃": 1, "H₂O": 2}, "the_ligands'_movable_protons_are_on": {"ring N (like atom 3)": 1}, "free_energy_kJ_per_mol": 22}, {"form": "[Cu(C₂H₃N₃)(H₂O)₃]⁺", "spin": "singlet", "shape": "tetrahedral", "donors": {"ring N (like atom 3) of C₂H₃N₃": 1, "H₂O": 3}, "the_ligands'_movable_protons_are_on": {"ring N (like atom 1)": 1}, "free_energy_kJ_per_mol": 29}]}, "its_clusters_with_outer_waters": [{"hydrogen_bonds_given_to_the_outer_waters": 5, "hydrogen_bonds_taken_from_them": 2, "ωB97M-V_charge_on_them_e": 0.25, "B3LYP-D4_bonds_to_the_centre_Å": {"ring N (like atom 3) of C₂H₃N₃": [1.904], "H₂O": [1.93, 2.374]}, "ωB97M-V_chemical_potential_less_that_with_no_outer_waters_kJ_per_mol": 7.3}], "the_first_cluster's_B3LYP-D4_atoms_Å": "Cu 0.000 0.000 0.000; C -0.947 -0.458 2.674; N -1.207 -0.550 1.366; C -2.359 -1.287 1.306; N -2.801 -1.642 2.497; N -1.897 -1.104 3.345; H -0.106 0.050 3.136; H -2.858 -1.553 0.376; O 1.944 0.376 1.310; O 1.069 0.281 -1.582; H 2.587 0.886 0.776; H 1.950 0.731 -1.456; H -1.914 -1.256 4.376; H 0.684 0.472 -2.482; H 2.084 0.582 2.266; O -0.092 0.429 -3.963; H 0.451 0.770 -4.690; H -0.120 -0.553 -4.096; O 2.177 0.737 4.011; H 3.079 0.898 4.326; H 1.915 -0.132 4.404; O -0.140 -2.318 -4.004; H 0.226 -2.739 -4.797; H 0.522 -2.488 -3.292; O -1.281 -1.519 6.020; H -1.349 -0.746 6.601; H -0.327 -1.567 5.762; O 2.597 -2.231 0.816; H 2.354 -1.288 1.000; H 2.207 -2.421 -0.065; O 1.287 -1.690 4.994; H 1.197 -2.280 4.198; H 1.928 -2.132 5.571; O 1.016 -3.276 2.807; H 0.104 -3.235 2.483; H 1.571 -2.939 2.059; O 4.843 -1.171 -0.671; H 4.720 -1.638 -1.526; H 4.195 -1.602 -0.074; O 1.688 -2.434 -1.900; H 2.566 -2.507 -2.337; H 1.537 -1.467 -1.807; O 4.918 3.295 -1.903; H 4.443 3.789 -2.590; H 5.141 3.963 -1.235; O 3.449 1.194 -0.865; H 4.038 0.399 -0.861; H 3.972 1.943 -1.233; O 4.237 -2.518 -3.070; H 4.658 -3.376 -3.241; H 4.332 -2.021 -3.898"}], "notes_on_the_results": {"doubts": ["[Cu(C₂H₃N₃)(H₂O)₂]⁺: In a cluster with outer waters: It has an imaginary wavenumber of 102i cm⁻¹, which was counted as real, so it may not be a minimum."]}, "run_times": ["a search by a learned potential (OrbMol-v2, with a cheap continuum), with single points by B3LYP-D4 in C-PCM water in PySCF, 3 runs (3 to 24 atoms): 18 to 549 s each on 8 vCPUs (AMD EPYC).", "relaxation of the likeliest forms by B3LYP-D4 in C-PCM water, in PySCF (24 atoms): 1,006 s on 16 vCPUs (AMD EPYC).", "a search by a learned potential (OrbMol-v2, with a cheap continuum), with single points and forces by B3LYP-D4 in C-PCM water in PySCF, 4 runs (18 to 24 atoms): 287 to 931 s each on 8 vCPUs (AMD EPYC, Intel Xeon).", "relaxation of the likeliest forms by B3LYP-D4 in C-PCM water, in PySCF (3 atoms): 17 s on 4 vCPUs (AMD EPYC).", "vibrations by B3LYP-D4 in C-PCM water, in PySCF, 3 runs (2 to 12 atoms): 5 to 260 s each on 4 vCPUs (AMD EPYC).", "def2-TZVPD single points in PySCF, in four functionals in SMD water, and in ωB97M-V also in C-PCM and a vacuum, 11 runs (2 to 24 atoms): 5 to 967 s each on 4 vCPUs (AMD EPYC, Intel Xeon).", "vibrations by B3LYP-D4 in C-PCM water, in PySCF, 5 runs (15 to 24 atoms): 146 to 914 s each on 16 vCPUs (AMD EPYC).", "a search of outer waters by a learned potential (OrbMol-v2, with a cheap continuum), 4 runs (51 to 60 atoms): 593 to 1,191 s each on 32 vCPUs (AMD EPYC, Intel Xeon).", "relaxation with outer waters by B3LYP-D4 in C-PCM water, in PySCF (60 atoms): 1,170 s on 32 vCPUs (AMD EPYC).", "vibrations with outer waters by B3LYP-D4 in C-PCM water, in PySCF, 6 runs (51 to 60 atoms): 1,995 to 3,024 s each on 32 vCPUs (AMD EPYC).", "def2-TZVPD single points in PySCF, in three functionals in SMD water (60 atoms): 1,179 s on 32 vCPUs (AMD EPYC).", "relaxation of the likeliest forms by B3LYP-D4 in C-PCM water, in PySCF, 4 runs (12 to 18 atoms): 63 to 471 s each on 8 vCPUs (AMD EPYC, Intel Xeon).", "a search for forms with more bound waters by a learned potential (OrbMol-v2, with a cheap continuum), with single points by B3LYP-D4 in C-PCM water in PySCF (18 atoms): 53 s on 8 vCPUs (Intel Xeon).", "relaxation with outer waters by B3LYP-D4 in C-PCM water, in PySCF, 3 runs (51 to 54 atoms): 733 to 1,195 s each on 16 vCPUs (AMD EPYC).", "def2-TZVPD single points in PySCF, in three functionals in SMD water, 3 runs (51 to 54 atoms): 1,011 to 1,684 s each on 16 vCPUs (AMD EPYC, Intel Xeon).", "relaxation by B3LYP-D4 in C-PCM water, in PySCF (2 atoms): 17 s on 4 vCPUs (AMD EPYC)."]}